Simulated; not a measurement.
{"material": "amorphous Si₀.₇Ti₀.₃O₂ on 4H-SiC", "family": "amorphous insulators on GaN and silicon carbide", "design": {"channel": "4H-SiC", "host": "Si", "guest": "Ti", "share": 0.3, "nitrogen": 0}, "what": "one cell of amorphous Si₀.₇Ti₀.₃O₂", "formula": "Ti11O74Si26", "method": "Quenched from the melt with the learned potential PET-MAD, which also gave the vibrations, and relaxed with its cell in r²SCAN (our DFT code). The gap with vibrations is from one snapshot, so its difference from the gap at rest is noisy. A gap is at Γ. It passes over one filled level for every 20 anions, and up to as many empty ones that are spread over fewer than ten atoms. The optical permittivity is from r²SCAN in VASP.", "check_against_measurements": {"summary": "Barriers for holes were compared with 18 photoemission values from three groups, mostly of simple oxides on GaN. A change of insulator within one group's values was 0.63 eV off, against 1.03 eV for predicting no change, but among the metal oxides alone it was hardly better than predicting no change. Barriers for electrons failed the same check (1.6 eV off, no better than no change), and oxynitrides, the interface's own dipole and the other properties are unchecked.", "properties": {"barrier for holes": {"bar": "missed, with an error in a change of 0.63 eV, where 0.5 was allowed and predicting no change gives 1.03", "least_change_taken_as_resolved": "0.65 eV"}}, "failed": {"barrier for electrons": "an error in a change of 1.63 eV, against a bar of 0.50 and 1.60 for predicting no change"}}, "known_limit": "Against 12 measured cases on GaN and SiC, ten of this method's conduction edges were within about 0.8 eV, as often high as low. MgO's was about 3 eV too low, and that of an oxide of Al and Ti 1.5 eV too high. So a change in the barrier for electrons between insulators was no better than predicting none.", "caveats": ["By our own rule, a cell is partly crystallised if its cations' strongest Bragg peak is over half a perfect crystal's. Glassy ones have 0.15 to 0.4 of it, and some lie between.", "The hybrid's gaps of these glasses can miss those of real films by about 2 eV either way. Silica's is 9.9 eV against a measured 8.9 (Afanas'ev and Stesmans, 2000), and MgO's barriers on GaN are 2.3 eV for holes and 0.1 for electrons, against a measured 1.2 and 2.8 (Supardan and colleagues, 2019)."], "quench_ps": 13.8, "partly_crystallised": false, "density_g_cm3": 2.384, "optical_permittivity_zz": 2.661, "gap_ev": {"r2scan": 3.745, "hse06": 4.867, "dielectric_dependent_pbe0": 6.941, "dielectric_dependent_pbe0_with_vibrations": 6.844}, "cations": {"Si": {"anions_around": 4.0, "median_bond_angstrom": 1.624}, "Ti": {"anions_around": 4.727, "median_bond_angstrom": 1.849}}, "largest_force_left_ev_angstrom": 0.031, "structure_from_learned_potential": {"lattice_angstrom": [[11.943, 0.0, 0.0], [0.0, 11.943, 0.0], [0.0, 0.0, 11.943]], "sites_fractional": [["O", 0.5162, 0.7698, 0.1581], ["O", 0.7347, 0.2654, 0.3828], ["O", 0.7347, 0.7664, 0.1428], ["O", 0.2869, 0.4707, 0.2911], ["Si", 0.0582, 0.9118, 0.5066], ["Si", 0.6746, 0.1618, 0.4487], ["Si", 0.8579, 0.7331, 0.1874], ["Si", 0.5216, 0.6241, 0.9002], ["O", 0.6297, 0.5753, 0.1345], ["O", 0.9657, 0.8139, 0.5173], ["O", 0.2575, 0.8328, 0.83], ["Si", 0.4749, 0.9993, 0.7603], ["O", 0.1955, 0.1405, 0.5573], ["O", 0.1046, 0.8694, 0.9785], ["O", 0.9311, 0.2426, 0.4742], ["Ti", 0.912, 0.4616, 0.7491], ["Si", 0.2778, 0.5996, 0.6508], ["O", 0.8619, 0.2116, 0.0733], ["O", 0.285, 0.1242, 0.0899], ["Si", 0.6221, 0.7061, 0.1012], ["O", 0.6305, 0.1847, 0.1823], ["Si", 0.9507, 0.1441, 0.0004], ["O", 0.4733, 0.8642, 0.7594], ["Si", 0.4467, 0.4053, 0.5709], ["O", 0.3529, 0.0357, 0.7097], ["O", 0.3122, 0.8266, 0.0424], ["Si", 0.2132, 0.7936, 0.9541], ["O", 0.4825, 0.5255, 0.9842], ["O", 0.5783, 0.5856, 0.784], ["O", 0.9767, 0.5061, 0.623], ["O", 0.1308, 0.2563, 0.2141], ["O", 0.9438, 0.3075, 0.7748], ["O", 0.905, 0.1166, 0.8745], ["Si", 0.814, 0.4865, 0.2493], ["O", 0.1246, 0.4042, 0.4605], ["O", 0.6475, 0.5725, 0.5689], ["O", 0.1255, 0.1217, 0.7811], ["O", 0.5469, 0.2282, 0.7868], ["O", 0.4913, 0.4215, 0.1899], ["Si", 0.3281, 0.2277, 0.0106], ["Ti", 0.2622, 0.1719, 0.237], ["Ti", 0.2239, 0.2856, 0.5459], ["O", 0.4606, 0.2294, 0.9966], ["O", 0.5523, 0.4082, 0.6558], ["O", 0.4928, 0.0448, 0.8874], ["O", 0.9328, 0.1162, 0.6533], ["O", 0.2728, 0.2413, 0.8877], ["O", 0.6062, 0.7091, 0.9654], ["Ti", 0.1381, 0.2657, 0.8237], ["O", 0.5837, 0.0988, 0.3715], ["Ti", 0.1306, 0.3548, 0.0708], ["Si", 0.1314, 0.5569, 0.8727], ["O", 0.1092, 0.9074, 0.1965], ["O", 0.229, 0.0495, 0.3117], ["O", 0.8235, 0.6563, 0.4963], ["O", 0.9934, 0.0253, 0.467], ["O", 0.1834, 0.619, 0.5564], ["Ti", 0.4078, 0.3757, 0.3057], ["Si", 0.7455, 0.5473, 0.4789], ["O", 0.9804, 0.026, 0.0613], ["Ti", 0.16, 0.3902, 0.3044], ["Si", 0.5478, 0.1695, 0.9116], ["Si", 0.5604, 0.4688, 0.0821], ["O", 0.4245, 0.2103, 0.2597], ["O", 0.8716, 0.5966, 0.1907], ["O", 0.7242, 0.5341, 0.3452], ["Ti", 0.2048, 0.0457, 0.6767], ["O", 0.0961, 0.4554, 0.1721], ["O", 0.7679, 0.3912, 0.1712], ["O", 0.7515, 0.196, 0.7285], ["Si", 0.919, 0.7231, 0.4293], ["Si", 0.6238, 0.172, 0.6897], ["O", 0.126, 0.9277, 0.6224], ["O", 0.5823, 0.0413, 0.6875], ["Si", 0.6367, 0.5094, 0.6901], ["O", 0.314, 0.853, 0.2706], ["O", 0.7607, 0.4781, 0.7403], ["O", 0.6701, 0.1686, 0.9636], ["Si", 0.8813, 0.1827, 0.7601], ["Si", 0.3713, 0.7792, 0.7778], ["O", 0.3696, 0.2938, 0.5838], ["Si", 0.908, 0.1147, 0.5203], ["Si", 0.1979, 0.9177, 0.2966], ["Si", 0.0312, 0.9031, 0.0864], ["O", 0.6316, 0.3771, 0.0161], ["O", 0.2131, 0.5618, 0.7638], ["O", 0.997, 0.5528, 0.8394], ["O", 0.0588, 0.2323, 0.983], ["Si", 0.8444, 0.3348, 0.4237], ["O", 0.4069, 0.6863, 0.8685], ["O", 0.1451, 0.8727, 0.411], ["Ti", 0.716, 0.264, 0.0849], ["O", 0.8003, 0.4261, 0.5161], ["O", 0.6134, 0.2112, 0.5601], ["O", 0.1421, 0.4313, 0.929], ["O", 0.7789, 0.0823, 0.4897], ["Si", 0.5313, 0.1214, 0.2461], ["O", 0.9427, 0.8018, 0.1073], ["O", 0.0142, 0.6285, 0.4008], ["O", 0.1654, 0.3263, 0.6852], ["O", 0.1686, 0.6625, 0.9506], ["Ti", 0.4083, 0.8735, 0.1546], ["O", 0.4806, 0.0082, 0.1897], ["O", 0.3643, 0.5075, 0.6058], ["Ti", 0.0684, 0.5395, 0.5093], ["O", 0.4767, 0.411, 0.4374], ["O", 0.3422, 0.7174, 0.6619], ["O", 0.9058, 0.4135, 0.33], ["O", 0.2677, 0.2818, 0.3693], ["O", 0.2841, 0.3348, 0.0852], ["O", 0.8759, 0.7792, 0.3147]]}, "structure_after_r2scan": {"lattice_angstrom": [[12.075, -0.179, -0.099], [-0.179, 11.802, 0.033], [-0.099, 0.033, 11.933]], "sites_fractional": [["O", 0.5129, 0.7597, 0.1716], ["O", 0.7307, 0.2621, 0.3842], ["O", 0.7299, 0.7729, 0.1464], ["O", 0.307, 0.4733, 0.2842], ["Si", 0.0546, 0.9179, 0.5073], ["Si", 0.6729, 0.1555, 0.4508], ["Si", 0.8518, 0.7382, 0.1903], ["Si", 0.5199, 0.6236, 0.901], ["O", 0.6349, 0.5751, 0.1321], ["O", 0.9613, 0.8186, 0.5205], ["O", 0.2575, 0.8284, 0.835], ["Si", 0.4715, 0.9986, 0.7653], ["O", 0.1956, 0.1422, 0.553], ["O", 0.1048, 0.8643, 0.9812], ["O", 0.923, 0.2477, 0.4837], ["Ti", 0.9104, 0.4606, 0.7401], ["Si", 0.2739, 0.6003, 0.6442], ["O", 0.8656, 0.2115, 0.0734], ["O", 0.2915, 0.133, 0.0856], ["Si", 0.6174, 0.7078, 0.1064], ["O", 0.6327, 0.1746, 0.1807], ["Si", 0.952, 0.1442, 0.0008], ["O", 0.4692, 0.8624, 0.7696], ["Si", 0.4469, 0.4109, 0.5746], ["O", 0.3529, 0.0353, 0.7102], ["O", 0.3106, 0.8189, 0.0479], ["Si", 0.211, 0.7893, 0.9575], ["O", 0.4887, 0.5175, 0.9818], ["O", 0.5862, 0.5942, 0.7889], ["O", 0.9782, 0.4968, 0.6116], ["O", 0.1467, 0.2568, 0.2078], ["O", 0.9446, 0.3077, 0.771], ["O", 0.9028, 0.1153, 0.8759], ["Si", 0.8063, 0.4894, 0.2565], ["O", 0.1299, 0.4013, 0.4462], ["O", 0.646, 0.5797, 0.572], ["O", 0.1244, 0.1231, 0.7772], ["O", 0.5509, 0.2303, 0.785], ["O", 0.5038, 0.4129, 0.1883], ["Si", 0.3325, 0.2374, 0.0036], ["Ti", 0.2734, 0.1691, 0.2353], ["Ti", 0.2254, 0.2891, 0.5428], ["O", 0.4636, 0.2408, 0.9907], ["O", 0.5502, 0.4138, 0.6624], ["O", 0.4875, 0.0489, 0.8911], ["O", 0.928, 0.1106, 0.6567], ["O", 0.2747, 0.2455, 0.8804], ["O", 0.5925, 0.718, 0.9722], ["Ti", 0.1401, 0.27, 0.8185], ["O", 0.5832, 0.0887, 0.3724], ["Ti", 0.1367, 0.3552, 0.0668], ["Si", 0.129, 0.555, 0.8646], ["O", 0.1102, 0.9047, 0.1963], ["O", 0.2369, 0.0459, 0.3108], ["O", 0.8252, 0.6534, 0.4976], ["O", 0.9915, 0.0323, 0.4678], ["O", 0.1829, 0.6115, 0.5449], ["Ti", 0.421, 0.3756, 0.3079], ["Si", 0.7389, 0.5481, 0.4822], ["O", 0.9845, 0.0255, 0.0606], ["Ti", 0.1794, 0.3922, 0.2965], ["Si", 0.548, 0.1744, 0.9115], ["Si", 0.5688, 0.4637, 0.0796], ["O", 0.4326, 0.2069, 0.261], ["O", 0.8636, 0.6006, 0.1959], ["O", 0.715, 0.5348, 0.3483], ["Ti", 0.2061, 0.0499, 0.6767], ["O", 0.1049, 0.4556, 0.1697], ["O", 0.7657, 0.3872, 0.1806], ["O", 0.7518, 0.1962, 0.7286], ["Si", 0.9168, 0.7263, 0.4307], ["Si", 0.6244, 0.1701, 0.6911], ["O", 0.1239, 0.9312, 0.6237], ["O", 0.5801, 0.0379, 0.6942], ["Si", 0.6378, 0.5166, 0.6943], ["O", 0.3076, 0.8426, 0.2776], ["O", 0.7616, 0.4833, 0.7403], ["O", 0.6695, 0.1684, 0.9643], ["Si", 0.8799, 0.1809, 0.7604], ["Si", 0.3666, 0.7745, 0.7807], ["O", 0.3692, 0.2965, 0.5852], ["Si", 0.9039, 0.115, 0.5233], ["Si", 0.1971, 0.9136, 0.2987], ["Si", 0.0315, 0.9012, 0.086], ["O", 0.6431, 0.377, 0.0138], ["O", 0.2073, 0.5638, 0.7561], ["O", 0.9961, 0.553, 0.8299], ["O", 0.0613, 0.2317, 0.9814], ["Si", 0.8358, 0.3371, 0.4317], ["O", 0.4024, 0.6729, 0.863], ["O", 0.1381, 0.877, 0.4127], ["Ti", 0.7203, 0.2604, 0.0868], ["O", 0.7858, 0.4242, 0.523], ["O", 0.6127, 0.206, 0.5602], ["O", 0.1391, 0.4271, 0.9177], ["O", 0.7762, 0.0775, 0.4916], ["Si", 0.533, 0.1146, 0.2465], ["O", 0.9375, 0.803, 0.1076], ["O", 0.0121, 0.6372, 0.3987], ["O", 0.1659, 0.3298, 0.6786], ["O", 0.1666, 0.6561, 0.9502], ["Ti", 0.4046, 0.8608, 0.1645], ["O", 0.4739, 0.0012, 0.1914], ["O", 0.364, 0.5117, 0.6057], ["Ti", 0.0643, 0.5339, 0.4957], ["O", 0.4829, 0.4164, 0.4428], ["O", 0.3342, 0.7229, 0.6596], ["O", 0.8973, 0.4235, 0.3433], ["O", 0.2815, 0.2828, 0.3646], ["O", 0.2887, 0.3475, 0.0718], ["O", 0.8719, 0.7855, 0.3173]]}, "run_times": ["r²SCAN and HSE06 on the channel's crystal in our DFT code (8 atoms): 8 s on 16 vCPUs (Intel Xeon).", "melt, quench and vibrations of the glass with PET-MAD, 6 runs (111 atoms): 951 to 2,157 s each on 4 vCPUs (AMD EPYC, Intel Xeon).", "r²SCAN relaxation of the glass in our DFT code, 6 runs (111 atoms): 108 to 285 s each on 16 vCPUs (AMD EPYC).", "levels of the glass in our DFT code, once with HSE06 and twice with dielectric-dependent PBE0, 6 runs (111 atoms): 272 to 908 s each on 16 vCPUs (AMD EPYC, Intel Xeon).", "melt and quench of the insulator on the channel with PET-MAD, 10 runs (282 atoms): 1,135 to 5,177 s each on 16 vCPUs (AMD EPYC).", "r²SCAN relaxation of the stack in our DFT code, 10 runs (378 atoms): 194 to 346 s each on 16 vCPUs (AMD EPYC, Intel Xeon)."]}